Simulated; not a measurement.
{"step": "N2H4* → 2 NH2*", "covered_by": "(MeCp)*, 3 in the cell, or 1.9 a nm²", "abbreviations": {"MeCp": "methylcyclopentadienyl, C6H7"}, "face": "Ir(111)", "about": "Part of a network of reactions for the thermal atomic layer deposition of Ir on itself. The slab was cut from the crystal at rev-vdW-DF2's lattice (a = 3.859 Å), and is 11.1 Å thick, with its lowest 67% of atoms held. In rev-vdW-DF2's tests of this slab with Cl, CO and an adatom, a finer k-mesh than the energies' moved an energy of adsorption by up to 0.02 eV (1.0%), a wider cell (where the site was the same) by 0.05 eV (2.3%), and more held layers by 0.06 eV (2.9%), where the percentages are of those energies' mean size.", "method": "Plane-wave PAW DFT in our DFT code. rev-vdW-DF2 made the structures and vibrations, from starts that learned potentials proposed, and r²SCAN+rVV10, optB88-vdW and RPBE are single points on those structures. optB88-vdW is close kin to rev-vdW-DF2, so their agreement shows little. RPBE has no dispersion, so it binds large fragments too weakly, to the slab and to each other. A star marks what is adsorbed. Energies are electronic, with no zero-point energy unless they say so. PET-MAD ran with D3 dispersion. The slab is Ir150, with its lowest 100 atoms held, in a cell of 1.61 nm² by 27.5 Å, with a dipole correction. Its k-mesh is 2×2 shifted for structures and 3×3 shifted for energies, which are extrapolated from a Gaussian smearing of 0.2 eV. Each energy had a search for lower electronic states. rev-vdW-DF2's also tested for a magnet, and the other methods have spin only where it found one. In a bond or a structure the slab's atoms are marked (s) and the layer's (l), and z is from the slab's highest atom under the layer alone. Atoms count as bonded within 1.22 times the sum of their covalent radii plus 0.1 Å, and hollows of different stacking aren't told apart. Wavenumbers are with the slab held still, so by the reduced mass the stretch of a bond to one of its atoms is too low, by up to about half where that atom is much the lighter. The layer is held still too, so the stretch of a heavy atom's bond to one of its light atoms can be several times too low. The layer's copies are spectators, and whatever the equation names is added to them. Every structure has that same count, which stay whole on the slab but are arranged anew, and its energy is taken against the layer alone, as its own search arranged it, which needn't be the lowest way. What is added can squeeze the spectators into the rest of a small cell, which can cost more than on a wide face at this coverage. Only a metal atom that is added, bare or in a complex, may bond to spectators, and not if one of its ligands is their like. Any other bond to one counts as another species, and so as another step. Whether such a layer would form, or last at a process's temperature, isn't tested here. Each reactant and product is at its lowest found, in a cell of its own with the whole layer.", "the_layer_alone_in_rev-vdW-DF2": {"copies_by_their_bonds": {"C to 1 Ir (×5)": 3}}, "search": "The learned potential PET-MAD began 18 scans and 40 guesses with the bonds half made, tried tops in 64 further arrangements of the spectators, and refined the lowest. DFT tried 3 of its lowest paths, and a lower one may exist. Moves between sites, of the spectators too, are taken to be faster than the step.", "known_errors": ["Against 15 barriers of small molecules on Ru, Rh, Ir and NiAl, derived from measurements (three are those of functionals that match molecular beams, one of them RPBE), the mean absolute error was 0.41 eV (46% of the mean size) in rev-vdW-DF2, 0.50 (55%) in r²SCAN+rVV10, 0.35 (39%) in optB88-vdW and 0.16 (18%) in RPBE. On average rev-vdW-DF2 put the 7 from the gas 0.56 eV (77%) too low, the 5 splittings on the surface 0.29 eV (31%) too low and the 3 recombinations 0.28 eV (22%) too high. In rev-vdW-DF2, 29 differences between them of over 0.2 eV (0.87 on average) were 58% off, and 86% had the right sign. So rev-vdW-DF2 missed our pass mark (0.2 eV and 25%, with differences under 50% off and 85% right in sign). RPBE met it. Trends between faces are barely tested. No measured case had a halogen, a precursor or a large ligand, or was on Mo or a silicide.", "That check is of clean faces. Among spectators only two values were checked, water's binding among O on Ru and CO's barrier to burning among O on Rh (with 0.44 of a layer, against the measured 0.5), and the mean absolute error was 0.18 eV (20% of the mean size) in rev-vdW-DF2, 0.33 (37%) in r²SCAN+rVV10, 0.18 (21%) in optB88-vdW and 0.27 (30%) in RPBE. These are too few for a pass.", "A lower arrangement may exist. A fragment that is no step's reactant has seldom had such a start.", "Of 161 random states and tops on covered faces, a search twice as long from another seed found one lower by over 0.1 eV for 29 (18%), by 1.12 eV at most, and only a higher one for 25. It found one for 1 of the 2 that had none.", "In 14 random cases with no spin in the narrower cells, VASP's r²SCAN+rVV10 gave the saddles' heights over their two ends within 0.008 eV of this program's on average (1.0% of their mean size), and 0.04 eV at worst."], "outcome": "The top is a saddle that was converged on DFT's forces, with a negative curvature along its mode. DFT relaxations from its two sides gave the structures before and after it. Those could stop at 0.05 eV/Å, so either may be a shelf and no true minimum.", "top_above_the_reactants_eV": {"covered": {"rev-vdW-DF2": 0.3, "r²SCAN+rVV10": 0.35, "optB88-vdW": 0.32, "RPBE": 0.48, "range": "0.18 eV, 50% of their mean size (0.05 eV without RPBE)"}, "clean": {"rev-vdW-DF2": 0.23, "r²SCAN+rVV10": 0.32, "optB88-vdW": 0.18, "RPBE": 0.2}}, "top_above_the_free_molecule_eV": {"covered": {"rev-vdW-DF2": -0.94, "r²SCAN+rVV10": -1.1, "optB88-vdW": -0.94, "RPBE": 0.18, "range": "1.28 eV, 162% of their mean size (0.16 eV without RPBE)", "signs": "differ, but only by RPBE's"}, "clean": {"rev-vdW-DF2": -1.5, "r²SCAN+rVV10": -1.67, "optB88-vdW": -1.46, "RPBE": -0.54}}, "top_above_the_products_eV": {"covered": {"rev-vdW-DF2": 1.35, "r²SCAN+rVV10": 1.52, "optB88-vdW": 1.34, "RPBE": 1.3, "range": "0.22 eV, 16% of their mean size (0.18 eV without RPBE)"}, "clean": {"rev-vdW-DF2": 1.4, "r²SCAN+rVV10": 1.59, "optB88-vdW": 1.36, "RPBE": 1.32}}, "reaction_energy_eV": {"covered": {"rev-vdW-DF2": -1.05, "r²SCAN+rVV10": -1.17, "optB88-vdW": -1.02, "RPBE": -0.82, "range": "0.35 eV, 34% of their mean size (0.15 eV without RPBE)", "signs": "agree"}, "clean": {"rev-vdW-DF2": -1.17, "r²SCAN+rVV10": -1.27, "optB88-vdW": -1.18, "RPBE": -1.12}}, "rise_of_the_top_from_the_clean_face_eV": {"rev-vdW-DF2": 0.56, "r²SCAN+rVV10": 0.57, "optB88-vdW": 0.52, "RPBE": 0.71, "range": "0.19 eV, 32% of their mean size (0.05 eV without RPBE)", "signs": "agree"}, "rates": {"about": "By transition-state theory, at kT/h over the highest in free energy of the top and the two sides, with no tunnelling, diffusion or count of equivalent paths. Where two fragments meet, a constant is per site, and is to be multiplied by both coverages. The adsorbate's atoms vibrate harmonically on a rigid slab, with imaginary modes and those under 50 cm⁻¹ raised to that, which understates the entropy of what is loosely bound. They leave out the layer's own vibrations and the entropy of its arrangements.", "°C": [200, 300, 400], "forward": {"rev-vdW-DF2_zero_point_change_to_the_top_eV": -0.08, "rev-vdW-DF2_prefactor_over_the_top_at_300_°C_per_s": "8.2e+11", "log10_rate_constant_per_s": {"rev-vdW-DF2": [9.5, 10.0, 10.3], "r²SCAN+rVV10": [9.0, 9.5, 9.9], "optB88-vdW": [9.4, 9.8, 10.2], "RPBE": [7.6, 8.4, 8.9], "range": [1.9, 1.6, 1.4], "range_without_RPBE": [0.5, 0.5, 0.4]}}, "backward": {"rev-vdW-DF2_zero_point_change_to_the_top_eV": -0.02, "rev-vdW-DF2_prefactor_over_the_top_at_300_°C_per_s": "1.4e+13", "log10_rate_constant_per_s": {"rev-vdW-DF2": [-1.0, 1.5, 3.2], "r²SCAN+rVV10": [-2.9, 0.0, 1.9], "optB88-vdW": [-0.9, 1.6, 3.3], "RPBE": [-0.6, 1.8, 3.6], "range": [2.3, 1.8, 1.7], "range_without_RPBE": [2.0, 1.6, 1.4]}}, "from_the_gas": {"about": "Of an ideal gas that is trapped at every collision, and then either leaves or takes this step, on 15 sites a nm². It assumes a free way to where the path begins, which may be a ready hole in the layer, so the real chance may be orders of magnitude lower.", "collisions_per_site_and_s_at_10_Pa": [14000.0, 13000.0, 12000.0], "log10_chance_per_collision_if_the_way_in_is_free": {"rev-vdW-DF2": [0.0, 0.0, 0.0], "r²SCAN+rVV10": [0.0, 0.0, 0.0], "optB88-vdW": [0.0, 0.0, 0.0], "RPBE": [-6.4, -6.0, -5.7], "range": [6.4, 6.0, 5.7], "range_without_RPBE": [0.0, 0.0, 0.0]}}}, "in_rev-vdW-DF2": {"apart": {"N2H4*": "N to 1 Ir", "NH2*": "N to 2 Ir"}, "along_the_path": {"before": {"eV_against_the_top_on_the_structures_mesh": -0.17, "parting_N1–N4_Å": 1.49, "bonded": "N to 1 Ir (×2)"}, "top": {"eV_against_the_top_on_the_structures_mesh": 0.0, "parting_N1–N4_Å": 1.81, "bonded": "N to 1 Ir (×2)"}, "after": {"eV_against_the_top_on_the_structures_mesh": -0.61, "parting_N1–N4_Å": 2.81, "bonded": "N to 1 Ir (×2)"}}, "at_the_top": {"bonds_to_the_slab_Å": {"N1–Ir(s)": [2.02], "N4–Ir(s)": [2.04]}, "own_bonds_Å": {"N1–H2": 1.03, "N1–H3": 1.03, "N1–N4": 1.81, "N4–H5": 1.03, "N4–H6": 1.03}, "bader_charge_e": 0.02, "bader_charges_e": {"N1": -0.73, "H2": 0.38, "H3": 0.37, "N4": -0.73, "H5": 0.37, "H6": 0.36}, "work_function_eV": {"the_layer_alone": 4.01, "with_it": 3.46}, "wavenumbers_cm-1": "382i 138 148 250 453 493 585 647 876 921 947 958 1409 1434 3259 3269 3387 3394", "to_the_nearest_spectators_Å": ["H6–H(l) 2.29", "H2–H(l) 2.80", "H3–H(l) 3.41"], "structure_Å": "N1 0.00 0.00 1.87; H2 0.62 0.65 2.38; H3 -0.86 -0.20 2.41; N4 0.90 -1.57 1.89; H5 1.76 -1.34 2.41; H6 0.28 -2.18 2.44; Ir(s) -0.24 0.35 -0.11; Ir(s) 1.12 -1.99 -0.09; H(l) 1.07 -4.33 2.40; H(l) 2.66 2.55 2.61; H(l) -4.22 0.37 2.41"}}, "notes": ["Some of the clean face's values are from a cell of another width."], "doubts": ["The barrier to getting through the layer from the gas has no estimate here, and may be what limits this step."], "run_times": ["a search for a fragment's layers with the learned potential PET-MAD (241 atoms): 2,875 s on 16 vCPUs (AMD EPYC).", "anneals by molecular dynamics, and relaxations with a learned potential, and not DFT (189 atoms): 151 s on one shared H100.", "relaxations with a learned potential, and not DFT (189 atoms): 2 s on one shared H100.", "rev-vdW-DF2 relaxation of a slab in our DFT code, 4 runs (189 atoms): 233 to 504 s each on 16 vCPUs (AMD EPYC).", "a run of our DFT code that needed more memory, 3 runs (189 to 195 atoms): 253 to 425 s each on 16 vCPUs (AMD EPYC).", "rev-vdW-DF2 single point on a slab in our DFT code, with a search for lower electronic states, 3 runs (189 to 195 atoms): 839 to 916 s each on 32 vCPUs (AMD EPYC).", "a search for a fragment's poses with the learned potential PET-MAD (156 atoms): 227 s on 16 vCPUs (AMD EPYC).", "a search for a step's saddles with the learned potential PET-MAD, 2 runs (156 to 195 atoms): 2,919 to 3,691 s each on 16 vCPUs (AMD EPYC, Intel Xeon).", "a search for a fragment's poses among spectators with the learned potential PET-MAD (195 atoms): 744 s on 16 vCPUs (AMD EPYC).", "rev-vdW-DF2 search for a saddle and its ends in our DFT code, with the learned potential PET-MAD choosing the steps (195 atoms): 2,769 s on 16 vCPUs (AMD EPYC).", "r²SCAN+rVV10 single point on a slab in our DFT code, with a search for lower electronic states, 2 runs (189 to 195 atoms): 760 to 792 s each on 16 vCPUs (AMD EPYC, Intel Xeon).", "optB88-vdW single point on a slab in our DFT code, with a search for lower electronic states, 2 runs (189 to 195 atoms): 238 to 260 s each on 16 vCPUs (AMD EPYC).", "RPBE single point on a slab in our DFT code, with a search for lower electronic states, 2 runs (189 to 195 atoms): 256 to 371 s each on 16 vCPUs (AMD EPYC, Intel Xeon).", "rev-vdW-DF2 single point on a slab in our DFT code, with a search for lower electronic states (189 atoms): 169 s on 16 vCPUs (AMD EPYC).", "rev-vdW-DF2 force constants of an adsorbate by finite differences in our DFT code (195 atoms): 3,216 s on 16 vCPUs (Intel Xeon)."]}